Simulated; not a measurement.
{"formula": "FeAlO3", "space_group": "Pna2_1", "property": "electric field gradients and quadrupole couplings", "method": {"name": "r²SCAN+U (U = 2.5 eV on Fe)", "program": "dft", "known_error": "In our tests on 74 crystals, none a known magnet or with a U, 83 quadrupole couplings lay typically 10% from the measured ones, but small ones can be far off, and in four salts with nearly degenerate d orbitals Fe's Mössbauer splittings were mostly 1.6 to 3 times too large."}, "notes": ["The gradients are for atoms at rest. Vzz is the tensor's principal value of largest size. A coupling is the size of eQVzz/h, for the isotope's tabulated quadrupole moment Q (Stone, IAEA, INDC(NDS)-0833, 2021). A site's number counts its element's sites in the structure's order.", "The gradients are those of the magnetic state, whose order, uneven filling of the orbitals or slight distortion can give a site a gradient or an asymmetry that the structure's symmetry forbids. Where it makes a site's atoms differ, the largest is given. An NQR line leaves out the hyperfine field of that order, which would split it.", "The remaining notes are on the crystal's structure and ground state.", "In our tests on oxides, the gap in r²SCAN with a U missed measured ones by 0.5 eV on average, and was about as often too wide as too narrow.", "r²SCAN+U can choose the wrong magnetic order, or give one to a crystal that really has none."], "values": {"sites": {"Fe1": {"Vzz_1e21_V_per_m2": 3.98, "asymmetry": 0.71}, "Fe2": {"Vzz_1e21_V_per_m2": -2.41, "asymmetry": 0.58}, "Al1": {"Vzz_1e21_V_per_m2": 0.74, "asymmetry": 0.56, "Vzz_axis": "at 88° to its shortest bond (to O)", "isotope": "27Al", "quadrupole_coupling_size_MHz": 2.61, "highest_NQR_line_MHz": 0.743}, "Al2": {"Vzz_1e21_V_per_m2": -2.17, "asymmetry": 0.4, "Vzz_axis": "towards a neighbouring O", "isotope": "27Al", "quadrupole_coupling_size_MHz": 7.69, "highest_NQR_line_MHz": 2.24}, "O1": {"Vzz_1e21_V_per_m2": -5.72, "asymmetry": 0.29, "isotope": "17O", "quadrupole_coupling_size_MHz": 3.54, "highest_NQR_line_MHz": 1.04}, "O2": {"Vzz_1e21_V_per_m2": 1.52, "asymmetry": 0.76, "isotope": "17O", "quadrupole_coupling_size_MHz": 0.944, "highest_NQR_line_MHz": 0.26}, "O3": {"Vzz_1e21_V_per_m2": -2.3, "asymmetry": 0.6, "isotope": "17O", "quadrupole_coupling_size_MHz": 1.43, "highest_NQR_line_MHz": 0.403}, "O4": {"Vzz_1e21_V_per_m2": 1.77, "asymmetry": 0.26, "isotope": "17O", "quadrupole_coupling_size_MHz": 1.1, "highest_NQR_line_MHz": 0.325}, "O5": {"Vzz_1e21_V_per_m2": -5.19, "asymmetry": 0.54, "isotope": "17O", "quadrupole_coupling_size_MHz": 3.21, "highest_NQR_line_MHz": 0.916}, "O6": {"Vzz_1e21_V_per_m2": -4.78, "asymmetry": 0.59, "isotope": "17O", "quadrupole_coupling_size_MHz": 2.96, "highest_NQR_line_MHz": 0.838}}}, "structure": {"cell": {"a": 4.976, "b": 8.562, "c": 9.287}, "sites": [["Fe", "4a", 0.1662, 0.0317, 0], ["Fe", "4a", 0.1843, 0.3498, 0.2189], ["Al", "4a", 0.1674, 0.345, 0.7964], ["Al", "4a", 0.181, 0.663, 0.9941], ["O", "4a", -0.0007, 0.1751, 0.8555], ["O", "4a", 0.0008, 0.5103, 0.8701], ["O", "4a", 0.0134, 0.8208, 0.8823], ["O", "4a", 0.1466, 0.3334, 0.6041], ["O", "4a", 0.1639, 0.6687, 0.6272], ["O", "4a", 0.1648, 0.0062, 0.5995]], "relaxed_in": "r²SCAN+U (U = 2.5 eV on Fe)", "starting_structure": "a calculated one from the Materials Project"}, "ground_state": {"method": "r²SCAN+U", "program": "dft", "energy_above_hull_meV_per_atom": 21, "magnetic_order": "ferrimagnetic"}, "notes_on_the_results": {"notes": ["By Löwdin's projections, Al1's p orbital along the axis of Vzz holds 0.41 electrons, and the two across it 0.40 each on average; Al2's p orbital along the axis of Vzz holds 0.46 electrons, and the two across it 0.44 each on average. These counts move charge from anions to cations, so they compare only between sites with like neighbours, and to about 0.03 electron. In our tests an imbalance of under 0.2 electron followed the gradient poorly.", "The remaining notes are on the crystal's structure and ground state.", "Its opposed Fe moments are equal, as in an antiferromagnet, and it counts as ferrimagnetic only because no symmetry relates their sites."]}, "run_times": {"this_property": ["r²SCAN+U single point with electric field gradients (40 atoms, 108 k-points, spin-polarised): 66 s on 16 vCPUs (AMD EPYC).", "r²SCAN+U single point (40 atoms, 108 k-points, spin-polarised): 64 s on 16 vCPUs (AMD EPYC).", "Together these used 35 vCPU-minutes."]}}